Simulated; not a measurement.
{"formula": "Cs2HgF4", "space_group": "I4/mmm", "property": "Seebeck coefficient against doping and temperature", "of": {"carriers": "holes"}, "method": {"name": "Boltzmann equation at a constant relaxation time, on HSE06's bands with spin–orbit coupling, as our own script fitted them to its levels and r²SCAN's", "program": "The DFT code and BoltzTraP2 26.3.1", "known_error": "In our only tests with gaps over 1 eV in r²SCAN, on three oxides and TiCoSb, whose gaps reach 2.2 eV, it fell short of all 14 measured coefficients, typically by a third."}, "notes": ["BoltzTraP2 interpolated the bands from 195 k-points that symmetry leaves distinct, and misses further points near the edges by about 1 meV.", "Each mass is that of one parabolic band with as many holes and the same conductivity or Seebeck coefficient.", "While one sign of carrier conducts, the coefficient depends on how the relaxation time changes with energy, and not on its length. The second set of values has scattering in proportion to the density of states, which in doped crystals missed measurements by more, nearly always falling short, and sometimes had the wrong sign.", "Doping only moves the Fermi level in the static crystal's bands, which is crude at 10²¹ per cm³. Phonon drag and polarons are left out, and whether the crystal can be so doped or so heated isn't calculated.", "The remaining notes are on the crystal's structure and ground state.", "The gap of a halide in r²SCAN is typically 25 to 35% too narrow, by our tests.", "With spin–orbit coupling a gap in r²SCAN is usually too narrow, so it needn't be nearer the real one than the gap without."], "caution": "Some of these results are doubtful; see the notes after them.", "values": {"net_doping_per_cm3": [1e+18, 1e+19, 1e+20, 1e+21], "seebeck_coefficient_microvolt_per_K": {"300 K": [573, 376, 190, 123], "600 K": [728, 530, 339, 181], "900 K": [795, 597, 401, 214]}, "seebeck_coefficient_with_scattering_by_density_of_states_microvolt_per_K": {"300 K": [531, 332, 134, -1], "600 K": [631, 433, 239, 97], "900 K": [720, 522, 328, 170]}, "seebeck_coefficient_by_axis_microvolt_per_K": {"a": {"300 K": [573, 376, 190, 123], "600 K": [728, 530, 339, 181], "900 K": [795, 597, 400, 214]}, "c": {"300 K": [708, 514, 344, 159], "600 K": [805, 607, 408, 202], "900 K": [824, 626, 427, 223]}}, "conductivity_over_relaxation_time_1e18_per_ohm_m_s": {"300 K": [0.028, 0.27, 2.5, 16], "600 K": [0.019, 0.19, 1.8, 16], "900 K": [0.016, 0.16, 1.6, 15]}, "conductivity_over_relaxation_time_by_axis_1e18_per_ohm_m_s": {"a": {"300 K": [0.041, 0.41, 3.8, 24], "600 K": [0.028, 0.28, 2.7, 23], "900 K": [0.024, 0.24, 2.4, 22]}, "c": {"300 K": [1.5e-05, 0.00015, 0.0017, 0.035], "600 K": [2.7e-05, 0.00027, 0.0028, 0.032], "900 K": [2.9e-05, 0.00029, 0.003, 0.03]}}, "fermi_level_below_the_valence_band_top_eV": {"300 K": [-0.12, -0.06, 0.01, 0.12], "600 K": [-0.3, -0.18, -0.06, 0.08], "900 K": [-0.52, -0.34, -0.16, 0.04]}, "conductivity_mass_in_electron_masses": {"300 K": [1.0, 1.0, 1.1, 1.7], "600 K": [1.5, 1.5, 1.5, 1.8], "900 K": [1.8, 1.8, 1.8, 1.9]}, "seebeck_mass_in_electron_masses": {"300 K": [1.9, 1.9, 1.9, 4.6], "600 K": [3.1, 3.1, 3.2, 4.1], "900 K": [3.4, 3.5, 3.5, 3.6]}, "highest_power_factor_over_relaxation_time_1e10_W_per_m_K2_s": {"300 K": 24, "600 K": 51, "900 K": 68}, "doping_at_that_power_factor_per_cm3": {"300 K": 1e+21, "600 K": 1e+21, "900 K": 1e+21}, "seebeck_coefficient_at_that_power_factor_microvolt_per_K": {"300 K": 123, "600 K": 181, "900 K": 214}, "gap_of_these_bands_eV": 3.68}, "structure": {"cell": {"a": 4.646, "c": 14.506}, "sites": [["Cs", "4e", 0, 0, 0.3569], ["Hg", "2a", 0, 0, 0], ["F", "4c", 0, 0.5, 0], ["F", "4e", 0, 0, 0.1545]], "relaxed_in": "r²SCAN", "starting_structure": "a calculated one from the Materials Project"}, "ground_state": {"method": "r²SCAN", "program": "dft", "energy_above_hull_meV_per_atom": 0, "magnetic_order": "none"}, "notes_on_the_results": {"notes": ["The bands are r²SCAN's, corrected by a fit to HSE06's own levels at 56 k-points. Near the edges the fit misses a point that is left out of it by about 1 meV, on average.", "The bands have a gap of 3.68 eV, against a gap of 2.48 eV in r²SCAN with spin–orbit coupling.", "Within 0.3 eV of their top, the valence bands have maxima at the zone-boundary point k = (0.5, 0.5, 0) (one valley) and at the zone-boundary point k = (0.5, 0.5, 0) (one valley, 0.18 eV lower). Here k is in the reciprocal axes of the conventional cell. Valleys with a barrier of under 15 meV between them count as one.", "The values without an axis are for grains of all orientations side by side. It can conduct under 5% as well along c as it does at best, so the coefficient there is of little use.", "The highest power factor is sought among the dopings of 10¹⁷ to 10²¹ per cm³ that give the coefficient the carriers' own sign, and leave the Fermi level within 0.5 eV of the gap. At 300, 600 and 900 K it is still rising at one of those limits."]}, "run_times": {"this_property": ["r²SCAN+SOC single point with band energies, 3 runs (7 atoms, 75 k-points): from 6 s (bands at 30 k-points) to 14 s (bands at 52 k-points) on 16 vCPUs (AMD EPYC), summing to 32 s.", "r²SCAN+SOC single point with band energies, 2 runs (7 atoms, 75 k-points): 11 s (bands at 8 k-points) and 20 s (bands at 17 k-points) on 4 vCPUs.", "Gaussian-process model of a hybrid's correction to the bands, 3 runs: 1 s each on 4 vCPUs (Intel Xeon), summing to 3 s.", "HSE06+SOC single point with band energies, 2 runs (7 atoms, 32 k-points, light settings): 47 s (bands at 20 k-points) and 53 s (bands at 28 k-points) on 16 vCPUs (AMD EPYC).", "BoltzTraP2, band interpolation and Boltzmann transport (7 atoms, 3 bands, 195 irreducible k-points): 4 s on 4 vCPUs (Intel Xeon).", "BoltzTraP2, band interpolation and search for valleys (7 atoms, 3 bands, 195 irreducible k-points): 2 s on 4 vCPUs (Intel Xeon).", "Together these used 38 vCPU-minutes."]}}